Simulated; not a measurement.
{"series": "Ions by the loss of NMe2 from As(NMe2)ₙ, in the gas", "what_changes": "the number of NMe2 ligands, n", "about": "These values are gathered from the members' own records, and the series may have further members that aren't given here. A pair of members is compared in the methods that have both. The methods disagree on it if two put it in opposite orders, each by more than any stated margin, and it's otherwise too close to tell if one is within that margin. Signs are counted likewise. A percentage is null where the mean size is within the margin. Agreement between methods doesn't show that they're right.", "quantities": [{"quantity": "the threshold at 0 K of dissociative attachment, with the electron on what is lost, in eV", "methods_and_checks": ["A threshold is the least energy that an electron has to bring for the parts at rest, with no barrier or resonance calculated, and a negative one means that the step gives out energy. Single points in PySCF, in a triple-zeta basis with diffuse functions (quadruple zeta for CCSD(T)), on ωB97X-D3(BJ) structures, with a shared spin–orbit shift and, unless the value is vertical, zero-point energy. A member may never have been made. Each ion has the lowest form that any start reached. Other isomers weren't searched for, and may lie lower. Thresholds of attachment aren't checked against measurements."], "members": [{"member": "e⁻ + As(NMe2) → As + NMe2⁻", "note": "The singlet of As(NMe2) lies too close to its triplet to be sure of its spin.", "ωB97M-V": 1.73, "PBE0-D3(BJ)": 1.8, "r²SCAN-D4": 1.75, "B2GP-PLYP-D3(BJ)": 1.76, "CCSD(T)": 1.59}, {"member": "e⁻ + As(NMe2)2 → As(NMe2) + NMe2⁻", "note": "The singlet of As(NMe2) lies too close to its triplet to be sure of its spin.", "ωB97M-V": 1.88, "PBE0-D3(BJ)": 1.87, "r²SCAN-D4": 1.76, "B2GP-PLYP-D3(BJ)": 1.88, "CCSD(T)": 1.87}, {"member": "e⁻ + As(NMe2)3 → As(NMe2)2 + NMe2⁻", "ωB97M-V": 1.97, "PBE0-D3(BJ)": 1.91, "r²SCAN-D4": 1.75, "B2GP-PLYP-D3(BJ)": 1.99, "CCSD(T)": 2.03}], "agreement": {"margin": 0.05, "all methods": {"on_each_member's_sign": {"agree": 3, "disagree": 0}, "on_each_pair's_order": {"agree": 0, "disagree": 0, "too_close_to_tell": 3}}, "PBE0-D3(BJ) against ωB97M-V": {"on_each_member's_sign": {"agree": 3, "disagree": 0}, "on_each_pair's_order": {"agree": 2, "disagree": 0, "too_close_to_tell": 1}, "mean_difference": 0.0, "mean_absolute_difference_as_percent_of_the_mean_size": 2.5, "mean_absolute_difference_in_changes_between_members_as_percent_of_their_mean_size": 54.2}, "r²SCAN-D4 against ωB97M-V": {"on_each_member's_sign": {"agree": 3, "disagree": 0}, "on_each_pair's_order": {"agree": 0, "disagree": 0, "too_close_to_tell": 3}, "mean_difference": -0.107, "mean_absolute_difference_as_percent_of_the_mean_size": 6.5, "mean_absolute_difference_in_changes_between_members_as_percent_of_their_mean_size": 100.0}, "B2GP-PLYP-D3(BJ) against ωB97M-V": {"on_each_member's_sign": {"agree": 3, "disagree": 0}, "on_each_pair's_order": {"agree": 3, "disagree": 0}, "mean_difference": 0.0167, "mean_absolute_difference_as_percent_of_the_mean_size": 0.9, "mean_absolute_difference_in_changes_between_members_as_percent_of_their_mean_size": 12.5}, "CCSD(T) against ωB97M-V": {"on_each_member's_sign": {"agree": 3, "disagree": 0}, "on_each_pair's_order": {"agree": 3, "disagree": 0}, "mean_difference": -0.03, "mean_absolute_difference_as_percent_of_the_mean_size": 3.8, "mean_absolute_difference_in_changes_between_members_as_percent_of_their_mean_size": 83.3}}}, {"quantity": "the threshold at 0 K of dissociative ionisation, in eV", "methods_and_checks": ["A threshold is the least energy that an electron has to bring for the parts at rest, with no barrier or resonance calculated, and a negative one means that the step gives out energy. Single points in PySCF, in a triple-zeta basis with diffuse functions (quadruple zeta for CCSD(T)), on ωB97X-D3(BJ) structures, with a shared spin–orbit shift and, unless the value is vertical, zero-point energy. A member may never have been made. Each ion has the lowest form that any start reached. Other isomers weren't searched for, and may lie lower. The check that follows covers only the members that are marked as within it. On 16 measured thresholds of dissociative ionisation (of halomethanes, three hydrides and three carbonyls), ωB97M-V is off by a mean of 0.25 eV (2.1%), which passes the limit of 3% that was set beforehand, as do its trends."], "members": [{"member": "e⁻ + As(NMe2) → As⁺ + NMe2 + 2 e⁻", "note": "The singlet of As(NMe2) lies too close to its triplet to be sure of its spin. One determinant may give only part of the spin–orbit lowering of the free As⁺, so thresholds that produce it may be too high.", "ωB97M-V": 11.81, "PBE0-D3(BJ)": 12.02, "r²SCAN-D4": 12.12, "B2GP-PLYP-D3(BJ)": 11.9, "CCSD(T)": 11.9}, {"member": "e⁻ + As(NMe2)2 → As(NMe2)⁺ + NMe2 + 2 e⁻", "note": "In the reference determinant of B2GP-PLYP-D3(BJ), As(NMe2)⁺ is a mixture of spins (⟨S²⟩ is 0.91, against 0.75 for a pure doublet), which makes B2GP-PLYP-D3(BJ) less sure.", "ωB97M-V": 9.16, "PBE0-D3(BJ)": 9.15, "r²SCAN-D4": 9.03, "B2GP-PLYP-D3(BJ)": 9.18, "CCSD(T)": 9.17}, {"member": "e⁻ + As(NMe2)3 → As(NMe2)2⁺ + NMe2 + 2 e⁻", "ωB97M-V": 8.29, "PBE0-D3(BJ)": 8.16, "r²SCAN-D4": 7.96, "B2GP-PLYP-D3(BJ)": 8.18, "CCSD(T)": 8.31}], "agreement": {"margin": 0.05, "all methods": {"on_each_member's_sign": {"agree": 3, "disagree": 0}, "on_each_pair's_order": {"agree": 3, "disagree": 0}}, "PBE0-D3(BJ) against ωB97M-V": {"on_each_member's_sign": {"agree": 3, "disagree": 0}, "on_each_pair's_order": {"agree": 3, "disagree": 0}, "mean_difference": 0.0233, "mean_absolute_difference_as_percent_of_the_mean_size": 1.2, "mean_absolute_difference_in_changes_between_members_as_percent_of_their_mean_size": 9.7}, "r²SCAN-D4 against ωB97M-V": {"on_each_member's_sign": {"agree": 3, "disagree": 0}, "on_each_pair's_order": {"agree": 3, "disagree": 0}, "mean_difference": -0.05, "mean_absolute_difference_as_percent_of_the_mean_size": 2.6, "mean_absolute_difference_in_changes_between_members_as_percent_of_their_mean_size": 18.2}, "B2GP-PLYP-D3(BJ) against ωB97M-V": {"on_each_member's_sign": {"agree": 3, "disagree": 0}, "on_each_pair's_order": {"agree": 3, "disagree": 0}, "mean_difference": 0.0, "mean_absolute_difference_as_percent_of_the_mean_size": 0.8, "mean_absolute_difference_in_changes_between_members_as_percent_of_their_mean_size": 5.7}, "CCSD(T) against ωB97M-V": {"on_each_member's_sign": {"agree": 3, "disagree": 0}, "on_each_pair's_order": {"agree": 3, "disagree": 0}, "mean_difference": 0.04, "mean_absolute_difference_as_percent_of_the_mean_size": 0.4, "mean_absolute_difference_in_changes_between_members_as_percent_of_their_mean_size": 2.3}}}, {"quantity": "the threshold at 0 K of dissociative attachment, with the electron on what remains, in eV", "methods_and_checks": ["A threshold is the least energy that an electron has to bring for the parts at rest, with no barrier or resonance calculated, and a negative one means that the step gives out energy. Single points in PySCF, in a triple-zeta basis with diffuse functions (quadruple zeta for CCSD(T)), on ωB97X-D3(BJ) structures, with a shared spin–orbit shift and, unless the value is vertical, zero-point energy. A member may never have been made. Each ion has the lowest form that any start reached. Other isomers weren't searched for, and may lie lower. Thresholds of attachment aren't checked against measurements."], "members": [{"member": "e⁻ + As(NMe2) → As⁻ + NMe2", "note": "The singlet of As(NMe2) lies too close to its triplet to be sure of its spin.", "ωB97M-V": 1.4, "PBE0-D3(BJ)": 1.41, "r²SCAN-D4": 1.3, "B2GP-PLYP-D3(BJ)": 1.51, "CCSD(T)": 1.39}, {"member": "e⁻ + As(NMe2)2 → As(NMe2)⁻ + NMe2", "ωB97M-V": 1.49, "PBE0-D3(BJ)": 1.47, "r²SCAN-D4": 1.36, "B2GP-PLYP-D3(BJ)": 1.57, "CCSD(T)": 1.52}, {"member": "e⁻ + As(NMe2)3 → As(NMe2)2⁻ + NMe2", "ωB97M-V": 1.57, "PBE0-D3(BJ)": 1.53, "r²SCAN-D4": 1.39, "B2GP-PLYP-D3(BJ)": 1.66, "CCSD(T)": 1.64}], "agreement": {"margin": 0.05, "all methods": {"on_each_member's_sign": {"agree": 3, "disagree": 0}, "on_each_pair's_order": {"agree": 2, "disagree": 0, "too_close_to_tell": 1}}, "PBE0-D3(BJ) against ωB97M-V": {"on_each_member's_sign": {"agree": 3, "disagree": 0}, "on_each_pair's_order": {"agree": 3, "disagree": 0}, "mean_difference": -0.0167, "mean_absolute_difference_as_percent_of_the_mean_size": 1.6, "mean_absolute_difference_in_changes_between_members_as_percent_of_their_mean_size": 29.4}, "r²SCAN-D4 against ωB97M-V": {"on_each_member's_sign": {"agree": 3, "disagree": 0}, "on_each_pair's_order": {"agree": 2, "disagree": 0, "too_close_to_tell": 1}, "mean_difference": -0.137, "mean_absolute_difference_as_percent_of_the_mean_size": 9.2, "mean_absolute_difference_in_changes_between_members_as_percent_of_their_mean_size": 47.1}, "B2GP-PLYP-D3(BJ) against ωB97M-V": {"on_each_member's_sign": {"agree": 3, "disagree": 0}, "on_each_pair's_order": {"agree": 3, "disagree": 0}, "mean_difference": 0.0933, "mean_absolute_difference_as_percent_of_the_mean_size": 6.3, "mean_absolute_difference_in_changes_between_members_as_percent_of_their_mean_size": 17.6}, "CCSD(T) against ωB97M-V": {"on_each_member's_sign": {"agree": 3, "disagree": 0}, "on_each_pair's_order": {"agree": 3, "disagree": 0}, "mean_difference": 0.03, "mean_absolute_difference_as_percent_of_the_mean_size": 2.5, "mean_absolute_difference_in_changes_between_members_as_percent_of_their_mean_size": 47.1}}}]}